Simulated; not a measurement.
{"formula": "Rb4Ga2S5", "space_group": "P-1", "property": "relaxed structure and formation energy", "method": {"name": "r²SCAN+rVV10", "program": "dft"}, "notes": ["A learned potential took the relaxation's first steps, and DFT finished it. No distortion of lower symmetry was looked for, except any that an order of spins or orbitals brings, so the crystal may be unstable against one.", "The hull is built from a list of measured and predicted phases of these elements, in the same method. Most of those were relaxed by a learned potential and then loosely by DFT, which in a few left the potential's cell as it was.", "A label such as Rb1 counts that element's sites, in the structure's order.", "The formation energy is relative to bcc Rb, α-Ga and orthorhombic S₈.", "Our list of phases has no other structure of this formula, so none was compared.", "The gap in r²SCAN+rVV10 is typically 20 to 30% too narrow, by our tests."], "structure": {"cell": {"a": 7.343, "b": 9.133, "c": 10.433, "alpha": 73.46, "beta": 70, "gamma": 84.22}, "sites": [["Rb", "2i", 0.0025, 0.2864, 0.4099], ["Rb", "2i", 0.046, 0.6848, 0.0455], ["Rb", "2i", 0.2762, 0.9688, 0.1571], ["Rb", "2i", 0.3718, 0.3257, 0.5941], ["Ga", "2i", 0.382, 0.9148, 0.6632], ["Ga", "2i", 0.4653, 0.4898, 0.1582], ["S", "2i", 0.2249, 0.017, 0.8385], ["S", "2i", 0.2467, 0.5999, 0.3104], ["S", "2i", 0.2974, 0.0123, 0.4578], ["S", "2i", 0.3279, 0.6513, 0.7289], ["S", "2i", 0.3433, 0.3497, 0.0529]], "relaxed_in": "r²SCAN+rVV10", "before_relaxation": {"source": "a guess, made by putting other elements into another crystal's structure, and relaxing or resizing it with learned potentials", "space_group": "P-1", "cell": {"a": 7.445, "b": 9.264, "c": 10.44, "alpha": 72.97, "beta": 70.93, "gamma": 84.23}, "sites": [["Rb", "2i", 0.0017, 0.2851, 0.4162], ["Rb", "2i", 0.0492, 0.686, 0.0421], ["Rb", "2i", 0.2757, 0.969, 0.1538], ["Rb", "2i", 0.3833, 0.3239, 0.5954], ["Ga", "2i", 0.3805, 0.9163, 0.6615], ["Ga", "2i", 0.4659, 0.4861, 0.1583], ["S", "2i", 0.2196, 0.0177, 0.8332], ["S", "2i", 0.251, 0.5952, 0.3077], ["S", "2i", 0.3031, 0.0129, 0.4515], ["S", "2i", 0.3298, 0.6559, 0.727], ["S", "2i", 0.3441, 0.352, 0.0495]]}}, "values": {"formation_energy_eV_per_atom": -1.299, "energy_above_hull_meV_per_atom": 4, "cohesive_energy_eV_per_atom": 3.55, "band_gap_eV": 3.16, "gap_is_direct": true, "least_direct_gap_eV": 3.16, "density_g_per_cm3": 3.38, "volume_Å3_per_atom": 28.65, "magnetic_order": "none", "dimensions_of_bonding": 3, "is_polar": false, "nearest_neighbours_Å": {"Ga–S": 2.2, "Rb–S": 3.16}, "neighbours": {"Rb1": "6 S at 3.16 to 3.63 Å", "Rb2": "7 S at 3.28 to 3.96 Å, 3 Ga (1 at 3.77, 1 at 3.94 and 1 at 3.99 Å) and 3 Rb (1 at 3.86, 1 at 3.93 and 1 at 3.94 Å) [1 more S at 4.24 Å]", "Rb3": "6 S at 3.29 to 3.70 Å [1 more S at 4.34 Å]", "Rb4": "7 S at 3.20 to 3.78 Å, 1 Rb at 3.56 Å and 1 Ga at 3.61 Å [1 more S at 4.33 Å]", "Ga1 and Ga2": "4 S at 2.20 to 2.34 Å [GaS₄ tetrahedron, angles 92 to 117°]", "S1 and S2": "1 Ga at 2.20 to 2.22 Å and 6 Rb at 3.20 to 3.70 Å", "S3": "2 Ga at 2.32 and 2.34 Å (88° apart) and 5 Rb at 3.18 to 3.78 Å", "S4": "2 Ga at 2.31 and 2.34 Å (113° apart) and 5 Rb at 3.16 to 3.96 Å", "S5": "2 Ga at 2.31 and 2.33 Å (84° apart) and 4 Rb at 3.37 to 3.63 Å"}, "shortest_distances_of_other_pairs_Å": {"Ga–Ga": 3.12}, "lowest_mixture_of_other_formulas": [{"formula": "Rb3GaS3", "space_group": "P2_1/c", "share_of_atoms": 0.636, "formation_energy_eV_per_atom": -1.327, "structure_is_by_analogy": true}, {"formula": "RbGaS2", "space_group": "C2/c", "share_of_atoms": 0.364, "formation_energy_eV_per_atom": -1.26, "structure_is_from": "the Materials Project"}], "energy_above_that_mixture_meV_per_atom": 4}, "notes_on_the_results": {"notes": ["Through its 4 S, each Ga shares an edge with 1 Ga, and a corner with 1 Ga (Ga–S–Ga 113°). That count leaves out Rb.", "The relaxed crystal is itself among the listed phases, one built by analogy with a form of Rb₄In₂S₅.", "No moments survive from a start with parallel spins.", "The band gap is direct, at Γ."], "on_the_method": {"known_error": "On compounds with a large volume per atom in our tests, it missed measured formation enthalpies by 0.06 eV per atom and volumes by 1.7% on average. Its competing phases and elements may have used any of our builds. Put on one zero, their energies agreed within 0.13 meV per atom in nine of ten, but about one magnetic run in fifty ended in another state."}}, "run_times": {"relaxation_and_ground_state": ["The learned potential PET-MAD, first guess at the structure, which DFT may not use (22 atoms): 12 s on 4 vCPUs (AMD EPYC).", "r²SCAN+rVV10 single point, 2 runs (22 atoms): 15 s (72 k-points) and 17 s (18 k-points, spin-polarised) on 16 vCPUs (Intel Xeon).", "r²SCAN+rVV10 relaxation (22 atoms, 18 k-points, 5 steps): 16 s on 16 vCPUs (Intel Xeon).", "r²SCAN+rVV10 single point with band energies, 2 runs (22 atoms, 18 k-points): 10 s (bands at 7 k-points) and 38 s (bands at 76 k-points) on 16 vCPUs (Intel Xeon).", "Together these used 26 vCPU-minutes."]}}